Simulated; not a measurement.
{"formula": "Te", "space_group": "R-3", "property": "point defect", "of": {"defect": "F on Te's site"}, "method": {"name": "r²SCAN+rVV10 supercell at one k-point, searched from several starting structures in PBEsol, corrected for its size, and set against HSE06's band edges", "program": "VASP 6.6.1, with our DFT code for the band edges and the permittivity, and pydefect 0.10.1 for the correction"}, "notes": ["Charges from +1 to −1 were calculated, in a supercell of 48 atoms whose images lie 12.2 Å apart. There, at one mean-value k-point, away from Γ, VASP relaxed eleven defect structures with PBEsol, and then, with r²SCAN+rVV10, the best at each charge that the defect held. A relaxation stops, often at its first step in the second functional, once it is predicted to gain under 4 meV more in the first or 8 meV in the second, and that gain is counted. One that runs out of steps may have up to 50 meV left. The size correction (after Kumagai and Oba) uses a static permittivity of 20 to 68 by axis.", "F₂ is taken as no richer than at 1000 K and 1 bar, and all else is at 0 K.", "Only the nearest neighbours are listed, so longer bonds may be left out.", "The remaining notes are on the crystal's structure and ground state.", "Without spin–orbit coupling, a narrow gap in r²SCAN+rVV10 of a compound of Sb, Te, Hg or Tl can be too wide as well as too narrow."], "structure": {"cell": {"a": 12.228, "c": 4.813}, "sites": [["Te", "18f", 0.0377, 0.2191, 0.1476]], "relaxed_in": "r²SCAN+rVV10", "starting_structure": "a calculated one from the Alexandria database"}, "values": {"host_band_gap_eV": 0.89, "stable_charges": [1, -1], "transition_levels": [{"charges": "+1/-1", "above_valence_band_eV": 0.17, "below_conduction_band_eV": 0.72}], "formation_energy_with_fermi_level_at_valence_band_top_eV": {"+1": 0.88, "-1": 1.22}, "formation_energy_with_fermi_level_in_mid_gap_eV": 0.78, "growth_for_these_energies": {"favours_the_defect": "most", "chemical_potentials_from_elements_at_0_K_eV": {"F": -2.84, "Te": 0.0}, "in_equilibrium_with": ["the phases into which the crystal would decompose, in its place", "elemental Te", "solid TeF₄ from the Materials Project"]}}, "ground_state": {"method": "r²SCAN+rVV10", "program": "our DFT code", "energy_above_hull_meV_per_atom": 27, "magnetic_order": "none"}, "notes_on_the_results": {"notes": ["Aligned by the mean electrostatic potential, HSE06's valence-band top lies 0.19 eV below r²SCAN+rVV10's, and its conduction-band bottom 0.13 eV above r²SCAN+rVV10's, whose gap is 0.58 eV with the supercell's settings. These values leave out spin–orbit coupling, which narrows the ground state's gap by 0.02 eV. Unless it is said below, a deep level stays put while those edges move, so its depth changes by that edge's shift.", "The level (+1/−1) takes more than one electron at once (negative U), and there the charge 0 lies 0.17 eV higher by a hydrogen-like estimate.", "At a charge of +1, it has 2 Te at 1.98 to 3.47 Å, where Te had 5 Te at 2.86 to 3.48 Å (of which 3 Te are now 3.58 to 4.18 Å away), and lies 1.1 Å off the site. At a charge of −1, it has 2 Te at 2.00 to 3.45 Å, where Te had 5 Te at 2.86 to 3.48 Å (of which 3 Te are now 3.11 to 4.52 Å away), and lies 1.2 Å off the site.", "These energies put the crystal 24 meV per atom above its competing phases of other formulas, which is within the functional's error, so it is taken as level with them, which narrows the chemical potentials' range or fixes them.", "The remaining notes are on the crystal's structure and ground state.", "The crystal lies 27 meV per atom above another structure of this formula, a measured one (COD 9008580) in space group P3_221, whose strongest bonds, judged by their lengths, form chains."], "on_the_method": {"known_error": "Twenty donors' levels were 0.15 eV from measured ones on average, but the seven deeper than 0.1 eV were 0.4 off and the worst 1.4; formation energies were 0.5 eV off for Schottky and Frenkel pairs, nearly all in halides, and a like calculation of neutral oxygen vacancies was 0.8 eV off."}}, "run_times": {"this_property": ["Our DFT code, r²SCAN single point, 2 runs (6 atoms): 6 s (54 k-points) and 9 s (200 k-points) on 4 vCPUs (AMD EPYC).", "Our DFT code, r²SCAN single point with band energies, 6 runs (6 atoms, 112 k-points): from 7 s (bands at 23 k-points) to 18 s (bands at 135 k-points) on 4 vCPUs (AMD EPYC), summing to 63 s.", "Our DFT code, HSE06 single point with band energies (6 atoms, 112 k-points, bands at 12 k-points): 2.9 min on 16 vCPUs (AMD EPYC).", "Our DFT code, r²SCAN single point with band energies (6 atoms, 112 k-points, bands at 4 k-points): 7 s on 4 vCPUs (AMD EPYC).", "Our DFT code, r²SCAN DFPT Γ-point phonons, permittivity and Born charges with their ground state (6 atoms, 200 k-points, 2,048-point k-mesh for the density and further k-points of its own for the field's response): 2.1 min on 16 vCPUs (AMD EPYC).", "pydefect, finite-size charge corrections, 10 runs: 2 s each on 4 vCPUs (Intel Xeon), summing to 20 s.", "Its runs, timed or not, include those on the perfect crystal, and any on an element, but not those behind its hull of competing phases."]}}